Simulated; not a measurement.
{"material": "amorphous Si₅₇Mg₄₃ oxynitride with 56% N", "family": "silicate glasses and oxynitrides", "design": {"base": "Si", "second": "Mg", "second_percent": 43, "third": null, "third_percent": 0, "fourth": null, "fourth_percent": 0, "nitrogen": 56}, "nominal_atomic_percent": {"Mg": 19.31, "N": 30.85, "O": 24.24, "Si": 25.6}, "method": "One cell of this glass, which learned potentials quenched from the melt and DFT then relaxed. One cell's values scatter about the glass's. Springs kept the hot anions from pairing. So fast a quench leaves more disorder than a real glass has, and the composition may really crystallise or unmix. VASP then calculated the cells in r²SCAN+rVV10 at one k-point, without spin. A cell counts as relaxed if no force is over 0.15 eV/Å. A learned potential proposes how the ions follow a strain or a field, and directions in which it slides are pinned. That can leave one cell's modulus a fifth too high. The moduli are Voigt's averages, an upper bound. Neighbours are counted within 1.32 times the cation's usual distance to its three nearest anions, and their means are over the cations. The mean bond length averages each kind of bond's median. The formation energy is from the elements' crystals and molecules, whose runs had their own cutoff and k-meshes, with no correction. The electrons' responses are plain r²SCAN's. The spectrum is of independent electrons on a finer mesh, with the empty bands raised by HSE06's shift. Tauc's line is fitted where α is 30,000 to 200,000 per cm, and no gap is given where it ends well below the cells' lowest transitions. The index is at 633 nm, from ε∞ in a finite field, with that spectrum's dispersion.", "check_against_measurements": {"summary": "Against measurements on dense films and bulk glasses of oxides and oxynitrides, this method's mean error, and its root-mean-square error in a change, were: density 1% low and 5% (45 cases); Young's modulus 18% low and 21% (29 cases); index 1% high and 3% (34 cases); dielectric constant κ 3% low and 37% (76 cases); Tauc gap 13% low and 23% (31 cases, and 1 with no value). Over amorphous materials of all sorts, they were 1% high and 2% for 50 bond lengths, and 1% high and 13% for 53 coordination numbers. No formation energy or thermal conductivity was compared.", "properties": {"density": {"bar": "met", "least_change_taken_as_resolved": "12%"}, "Young's modulus": {"bar": "missed, with an error in a change of 21% (23% among films), against a bar of 11% and 64% for predicting no change", "least_change_taken_as_resolved": "26%"}, "refractive index": {"bar": "missed, with an error in a change of 4.1% among films, against a bar of 3.5% and 19% for predicting no change", "least_change_taken_as_resolved": "7%"}, "dielectric constant κ": {"bar": "missed, with an error in a change of 37% (45% among films), against a bar of 15% and 90% for predicting no change", "least_change_taken_as_resolved": "45%"}, "Tauc gap": {"bar": "missed, with an error in a change of 23%, against a bar of 9% and 39% for predicting no change", "least_change_taken_as_resolved": "26%"}, "mean bond length": {"bar": "missed, with an error in a change of 2.7% among films, against a bar of 2% and 22% for predicting no change", "least_change_taken_as_resolved": "4%"}, "mean coordination number": {"bar": "missed, with an error in a change of 13% (15% among films), against a bar of 10% and 69% for predicting no change", "least_change_taken_as_resolved": "17%"}}}, "atoms_in_the_cell": {"Mg": 19, "N": 30, "O": 24, "Si": 25}, "density_g_per_cm3": 2.821, "youngs_modulus_gpa": 147.407, "mean_coordination": 4.205, "mean_bond_length_angstrom": 1.872, "formation_energy_ev_per_atom": -1.887, "static_dielectric_constant": 8.241, "refractive_index": 1.825, "tauc_gap_ev": 4.146, "bulk_modulus_gpa": 113.133, "shear_modulus_gpa": 57.453, "electronic_dielectric_constant": 3.246, "hse06_gap_between_levels_at_gamma_ev": 3.742, "failures": [], "structure_from_the_learned_potential": {"cubic_cell_side_angstrom": 10.515, "positions_angstrom": {"Mg": [[8.477, 10.187, 6.758], [9.816, 9.409, 3.81], [3.071, 3.349, 8.438], [6.938, 5.073, 8.23], [5.123, 4.686, 0.68], [4.58, 9.347, 2.013], [6.452, 10.169, 9.922], [4.411, 8.587, 5.421], [0.12, 5.76, 3.146], [9.258, 5.433, 9.95], [7.482, 2.339, 6.859], [4.04, 3.574, 3.149], [4.261, 7.382, 8.839], [1.896, 8.629, 0.498], [2.114, 10.467, 6.706], [5.757, 1.374, 2.243], [10.229, 0.963, 1.602], [7.649, 7.245, 4.53], [0.984, 6.942, 8.674]], "N": [[8.472, 9.813, 8.821], [7.449, 4.321, 6.373], [10.312, 4.0, 6.733], [4.088, 7.249, 6.866], [8.095, 3.253, 3.853], [5.275, 3.465, 4.71], [1.064, 4.364, 4.258], [8.948, 5.525, 2.063], [1.133, 1.657, 7.488], [2.945, 8.134, 2.474], [9.209, 1.485, 5.783], [2.867, 2.267, 4.644], [4.313, 5.509, 2.506], [1.185, 6.482, 6.463], [9.251, 2.866, 1.283], [2.148, 9.917, 4.671], [8.558, 0.419, 3.249], [4.137, 0.066, 6.066], [2.833, 4.506, 6.444], [3.123, 4.302, 10.408], [2.653, 1.74, 9.959], [8.248, 7.339, 10.508], [6.431, 6.719, 1.569], [2.64, 7.045, 9.922], [6.369, 10.138, 1.504], [4.555, 2.541, 7.242], [8.336, 8.25, 2.872], [10.484, 0.938, 10.072], [4.913, 0.304, 8.822], [9.259, 6.252, 5.289]], "O": [[7.88, 4.031, 9.584], [0.632, 5.363, 9.904], [8.969, 9.781, 0.872], [0.155, 8.322, 9.825], [9.789, 8.85, 5.848], [2.058, 2.866, 2.123], [5.586, 7.754, 3.99], [7.621, 1.457, 10.128], [0.626, 7.728, 3.994], [5.743, 8.334, 9.749], [6.862, 3.601, 1.403], [1.738, 5.848, 1.853], [9.003, 2.013, 8.145], [6.67, 0.64, 6.828], [2.186, 10.186, 8.732], [2.954, 6.461, 4.489], [8.785, 5.934, 7.995], [0.149, 1.885, 3.537], [6.73, 5.557, 3.96], [3.451, 9.893, 0.493], [4.469, 2.648, 1.421], [4.389, 0.393, 3.29], [0.756, 9.706, 2.319], [5.814, 5.844, 9.612]], "Si": [[1.471, 2.846, 3.704], [2.965, 6.482, 2.83], [6.832, 4.1, 4.782], [3.523, 0.22, 9.663], [5.079, 0.878, 7.243], [3.436, 0.566, 4.578], [2.985, 6.294, 6.142], [3.971, 3.214, 5.804], [2.979, 2.833, 0.725], [8.987, 0.85, 9.343], [1.268, 1.097, 9.092], [8.155, 6.976, 1.75], [10.487, 7.383, 5.539], [5.629, 6.417, 3.037], [9.154, 8.796, 10.041], [9.051, 1.773, 4.127], [1.139, 4.685, 5.918], [8.981, 5.146, 6.572], [6.498, 7.12, 10.419], [1.769, 8.956, 3.357], [7.939, 2.939, 0.236], [7.851, 9.811, 2.155], [2.078, 5.645, 0.114], [8.401, 3.926, 2.288], [10.179, 2.287, 6.952]]}}, "structure_relaxed_by_dft": {"cubic_cell_side_angstrom": 10.502, "positions_angstrom": {"Mg": [[8.475, 10.174, 6.746], [9.826, 9.396, 3.808], [3.101, 3.36, 8.436], [6.905, 5.061, 8.212], [5.118, 4.675, 0.681], [4.568, 9.347, 2.005], [6.445, 10.16, 9.923], [4.44, 8.577, 5.433], [0.114, 5.762, 3.154], [9.242, 5.432, 9.905], [7.44, 2.322, 6.852], [4.019, 3.56, 3.139], [4.261, 7.377, 8.843], [1.872, 8.641, 0.511], [2.072, 10.423, 6.694], [5.733, 1.367, 2.262], [10.207, 0.946, 1.59], [7.64, 7.243, 4.527], [1.013, 6.958, 8.672]], "N": [[8.458, 9.799, 8.807], [7.435, 4.312, 6.358], [10.294, 4.007, 6.741], [4.111, 7.232, 6.869], [8.098, 3.247, 3.84], [5.278, 3.436, 4.689], [1.064, 4.365, 4.266], [8.949, 5.516, 2.054], [1.124, 1.65, 7.461], [2.962, 8.121, 2.486], [9.195, 1.487, 5.769], [2.86, 2.275, 4.644], [4.306, 5.493, 2.508], [1.2, 6.48, 6.463], [9.234, 2.858, 1.272], [2.098, 9.925, 4.653], [8.574, 0.408, 3.239], [4.098, 0.064, 6.066], [2.844, 4.498, 6.447], [3.119, 4.306, 10.4], [2.651, 1.747, 9.934], [8.236, 7.331, 10.494], [6.422, 6.71, 1.571], [2.649, 7.056, 9.941], [6.359, 10.128, 1.511], [4.584, 2.541, 7.24], [8.338, 8.239, 2.869], [10.469, 0.95, 10.05], [4.91, 0.296, 8.815], [9.256, 6.25, 5.281]], "O": [[7.862, 4.028, 9.557], [0.63, 5.368, 9.885], [8.954, 9.774, 0.864], [0.157, 8.318, 9.823], [9.8, 8.849, 5.858], [2.066, 2.874, 2.122], [5.603, 7.735, 4.011], [7.6, 1.457, 10.105], [0.63, 7.721, 3.988], [5.739, 8.328, 9.742], [6.849, 3.608, 1.395], [1.728, 5.848, 1.859], [8.977, 2.005, 8.125], [6.653, 0.601, 6.796], [2.179, 10.169, 8.717], [2.966, 6.454, 4.495], [8.744, 5.948, 7.978], [0.157, 1.885, 3.519], [6.738, 5.537, 3.942], [3.432, 9.898, 0.507], [4.465, 2.636, 1.407], [4.359, 0.388, 3.292], [0.77, 9.674, 2.269], [5.79, 5.831, 9.605]], "Si": [[1.47, 2.852, 3.702], [2.966, 6.472, 2.836], [6.834, 4.08, 4.763], [3.514, 0.22, 9.653], [5.067, 0.858, 7.234], [3.403, 0.567, 4.579], [3.0, 6.283, 6.143], [3.982, 3.203, 5.799], [2.973, 2.831, 0.717], [8.973, 0.847, 9.323], [1.265, 1.104, 9.068], [8.151, 6.965, 1.752], [10.486, 7.375, 5.541], [5.626, 6.4, 3.039], [9.137, 8.785, 10.026], [9.049, 1.765, 4.114], [1.143, 4.677, 5.929], [8.959, 5.147, 6.563], [6.488, 7.106, 10.41], [1.774, 8.947, 3.34], [7.924, 2.938, 0.227], [7.843, 9.797, 2.157], [2.075, 5.648, 0.121], [8.397, 3.924, 2.28], [10.156, 2.289, 6.936]]}}, "run_times": ["melt and quench on the learned potential PET-MAD-S 1.6 (with VASP's single points, to correct its pressure), 6 runs (96 to 102 atoms): 2,507 to 6,013 s each on 4 vCPUs (AMD EPYC, Intel Xeon).", "r²SCAN+rVV10 relaxation in VASP, 6 runs (96 to 102 atoms): 176 to 245 s each on 16 vCPUs (AMD EPYC, Intel Xeon).", "r²SCAN response to a field in VASP, 4 runs (98 to 102 atoms): 455 to 607 s each on 16 vCPUs (AMD EPYC, Intel Xeon).", "r²SCAN+rVV10 force constants in VASP, 4 runs (98 to 102 atoms): 355 to 743 s each on 16 vCPUs (AMD EPYC, Intel Xeon).", "r²SCAN+rVV10 elastic constants in VASP, 6 runs (96 to 102 atoms): 442 to 773 s each on 16 vCPUs (AMD EPYC, Intel Xeon).", "HSE06 levels in VASP, 4 runs (98 to 102 atoms): 70 to 137 s each on 16 vCPUs (AMD EPYC, Intel Xeon).", "r²SCAN optical spectrum in VASP, 4 runs (98 to 102 atoms): 234 to 332 s each on 16 vCPUs (AMD EPYC, Intel Xeon)."]}